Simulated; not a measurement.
{"formula": "BaSr2Ga4", "space_group": "Immm", "property": "Bader charges", "method": {"name": "r²SCAN, with Bader's analysis of the density", "program": "our DFT code", "known_error": "In our tests on over 100 crystals, our DFT code's and VASP's mean charges of an element differed by 0.01 e in the median, and by about 0.3 e at most, in perchlorates, where our DFT code's match a calculation with all the electrons."}, "notes": ["Sites are numbered by element in the order of the structure's list, and are given only where an element's atoms differ by 0.05 e or more.", "A Bader charge is not an oxidation state: in a salt it's usually smaller, and in an alloy it also counts how the atoms share the space.", "Our own script averages the atoms' charges, and gives any maximum of the density on a bond between two like atoms of a non-metal or metalloid to those atoms.", "Electrons between the atoms, as in an electride, count as an atom's unless the density has a maximum there."], "structure": {"cell": {"a": 4.408, "b": 4.972, "c": 19.357}, "sites": [["Ba", "2a", 0, 0, 0], ["Sr", "4j", 0.5, 0, 0.1843], ["Ga", "4i", 0, 0, 0.432], ["Ga", "4j", 0.5, 0, 0.3654]], "relaxed_in": "r²SCAN", "starting_structure": "a calculated one from the Alexandria database"}, "values": {"mean_charges_e": {"Ba": 1.21, "Sr": 1.31, "Ga": -0.96}, "charges_of_unlike_sites_e": {"Ga1": -0.7, "Ga2": -1.21}, "mean_basin_volumes_Å3": {"Ba": 28.9, "Sr": 24.0, "Ga": 33.8}}, "ground_state": {"method": "r²SCAN", "program": "our DFT code", "energy_above_hull_meV_per_atom": 31, "magnetic_order": "none"}, "run_times": {"this_property": ["Our DFT code, r²SCAN single point with Bader charges (7 atoms, 480 k-points): 27 s on 4 vCPUs (AMD EPYC)."]}}